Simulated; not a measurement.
{"formula": "Ag2MgP2S6", "space_group": "C2/c", "property": "dielectric response", "method": {"name": "r²SCAN perturbation theory, at 0 K", "program": "dft", "known_error": "In our tests against measurements, in r²SCAN, electronic permittivities over 5, in transition metals' compounds, were typically 16% too high (12 crystals), and static ones under 20 in those compounds were 13% off (10, mostly measured at room temperature)."}, "notes": ["The indices and the reflectance, at normal incidence, hold well below the gap and above the vibrations, and the polarisability is by Clausius and Mossotti's relation. A single permittivity is a mean over directions, and the single index and the reflectance follow from the mean electronic permittivity. The principal indices are listed lowest first, and the birefringence is their spread.", "Tensors have x along a and y in the plane of a and b, and a Born tensor is that of the atom at its site's listed position, with a row for each direction of the field. An element's sites are numbered in the structure's order.", "The listed frequencies are harmonic, at Γ and transverse, with each degenerate set given once. Stability away from Γ wasn't calculated.", "The remaining notes are on the crystal's structure and ground state.", "r²SCAN puts Cu's and Ag's filled d levels too high, so such a compound's gap is typically 0.6 to 1.1 eV too narrow, and can close."], "caution": "Some of these results are doubtful; see the notes after them.", "structure": {"cell": {"a": 6.351, "b": 10.988, "c": 13.746, "beta": 98.8}, "sites": [["Ag", "8f", 0.0402, 0.0835, 0.3619], ["Mg", "4e", 0, 0.4183, 0.25], ["P", "8f", 0.0295, 0.2495, 0.8327], ["S", "8f", 0.0663, 0.4149, 0.6234], ["S", "8f", 0.1478, 0.1115, 0.622], ["S", "8f", 0.1526, 0.2775, 0.1253]], "relaxed_in": "r²SCAN", "starting_structure": "a calculated one from the Materials Project"}, "values": {"static_permittivity": 8.59, "electronic_permittivity": 5.54, "ionic_permittivity": 3.05, "refractive_index": 2.35, "principal_refractive_indices": [2.039, 2.495, 2.497], "birefringence": 0.458, "reflectance_below_the_gap": 0.163, "electronic_polarisability_Å3_per_formula_unit": 34.1, "static_permittivity_tensor": [[9.12, 0, -0.03], [0, 8.92, 0], [-0.03, 0, 7.73]], "electronic_permittivity_tensor": [[6.23, 0, -0.01], [0, 6.23, 0], [-0.01, 0, 4.16]], "born_charges_e": [{"site": "Ag", "mean": 0.92, "tensor": [[1.01, -0.1, -0.03], [0.09, 1.01, 0.03], [0, 0.02, 0.74]]}, {"site": "Mg", "mean": 2.24, "tensor": [[2.62, 0, 0], [0, 2.65, 0], [0.04, 0, 1.45]]}, {"site": "P", "mean": 2.19, "tensor": [[2.74, -0.5, 0.02], [0.5, 2.71, -0.06], [-0.05, -0.07, 1.12]]}, {"site": "S1", "mean": -1.4, "tensor": [[-1.2, -0.48, 0.31], [-0.18, -2.18, 0.09], [0.14, 0.19, -0.81]]}, {"site": "S2", "mean": -1.45, "tensor": [[-1.64, 0.46, -0.04], [0.71, -1.73, -0.39], [0.12, -0.28, -0.97]]}, {"site": "S3", "mean": -1.39, "tensor": [[-2.23, 0.4, -0.25], [0.11, -1.14, -0.22], [-0.23, -0.04, -0.8]]}], "infrared_active_frequencies_cm-1": [33, 51, 52, 59, 107, 108, 144, 145, 162, 166, 172, 197, 199, 200, 217, 234, 234, 235, 291, 294, 306, 307, 343, 365, 443, 545, 549, 550, 554, 556], "permittivity_that_each_adds": [1.03, 0.01, 0.02, 0.0, 0.0, 0.0, 0.07, 0.06, 0.0, 0.0, 0.03, 0.02, 0.21, 0.1, 0.32, 0.34, 0.06, 0.04, 0.07, 0.07, 0.01, 0.03, 0.09, 0.0, 0.06, 0.1, 0.01, 0.06, 0.2, 0.04], "other_optical_frequencies_cm-1": [20, 21, 23, 52, 54, 58, 70, 108, 109, 145, 147, 162, 166, 174, 199, 200, 204, 219, 233, 234, 239, 292, 292, 305, 308, 352, 365, 454, 545, 549, 549, 553, 556], "highest_polar_longitudinal_frequency_cm-1": 582}, "ground_state": {"method": "r²SCAN", "program": "dft", "energy_above_hull_meV_per_atom": 0, "magnetic_order": "none"}, "notes_on_the_results": {"notes": ["The k-mesh may be coarse for the vibrations. It wasn't refined further, since a small error in their forces would change the static permittivity by under 4%.", "Light that passes straight through the layers has indices of 2.495 and 2.497, which differ by 0.002.", "For a field straight across the layers the static permittivity is 7.73. Of the 3.05 that the ions add to the mean permittivity, 1.03 comes from the vibration at 33 cm⁻¹ (kinetic energy 56% Ag and 30% S), 0.34 from that at 234 cm⁻¹ (51% Mg and 43% S) and 0.32 from that at 217 cm⁻¹ (52% S and 42% Mg). The polar vibrations' mean frequency, weighted by what each adds and taken over inverse squares, is 56 cm⁻¹.", "The lowest optical vibration's kinetic energy is 47% Ag, 37% S and 12% P, and the highest one's 65% P and 34% S.", "The structure's symmetry forbids piezoelectricity.", "The remaining notes are on the crystal's structure and ground state.", "The crystal's relaxation moved far from the starting structure."]}, "run_times": {"this_property": ["r²SCAN DFPT Γ-point phonons, permittivity and Born charges with their ground state (22 atoms, 32 k-points, further k-points of its own for the field's response): 2.4 min on 16 vCPUs (Intel Xeon)."]}}